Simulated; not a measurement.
{"formula": "Rb2BaOs2O7", "space_group": "I4/mmm", "property": "orbital make-up of the electronic states", "method": {"name": "r²SCAN, with Löwdin's projections of the states", "program": "our DFT code", "known_error": "In our tests on 61 crystals, our DFT code and VASP agreed within 0.05 eV on a centre and 1 point on a share nine times in ten, but another choice of orbitals often changes a share by 10 to 60% of itself, and typically moves a centre by 0.1 eV, or by 0.3 for an early metal's d and 0.7 for a metal's p."}, "notes": ["Our DFT code projects the states on free atoms' orbitals, made orthogonal by Löwdin's method, and our own script averages over energy, so counts and shares are approximate.", "A shell's centre is the mean energy of the middle 80% of its filled states, over all its element's atoms, and its marks are the means around their 10% and 90% points. Its count includes its share of the bonds, so a formally empty shell has one too.", "What a shell has below the lowest energy that is counted, as in the 2s bands of N, O and F, is left out, so its count can be short.", "Energies are from the valence-band top, and states are counted down to −12 eV, or −17 for Rb 4p and Ba 5p. A shell may have gaps between its marks, so its centre is a mean and needn't be a level. Weight in a distant band can pull a mark far out, and the centre too.", "The shares of the highest filled and the lowest empty state are means over any states that are degenerate with them. Those within 0.3 eV can differ, since a flatter band nearby can outweigh that state.", "The rest of the states lies in shells that aren't named, such as most elements' outer s, or in no orbital, as between the atoms. Most metals' empty p shells aren't projected on, so their neighbours' counts and shares take in part of that weight.", "The empty d shell of Ba is projected on for the shares, and not for the counts.", "The d shell of Ba is wide enough to take in part of the neighbours' states, so its weight in the filled states can be too high.", "These states are calculated without spin–orbit coupling, which would split Ba 5p, Os 5d and Rb 4p.", "The remaining notes are on the crystal's structure and ground state.", "With spin–orbit coupling a gap in r²SCAN is usually too narrow, so it needn't be nearer the real one than the gap without.", "The magnetic orders were compared without spin–orbit coupling, which is strong on Os, and can change which is lowest.", "r²SCAN can choose the wrong magnetic order, or give one to a crystal that really has none."], "caution": "The crystal's structure or ground state is in some doubt; see the notes after the results.", "structure": {"cell": {"a": 3.948, "c": 22.432}, "sites": [["Rb", "4e", 0, 0, 0.1919], ["Ba", "2a", 0, 0, 0], ["Os", "4e", 0, 0, 0.4063], ["O", "2b", 0, 0, 0.5], ["O", "4e", 0, 0, 0.3235], ["O", "8g", 0, 0.5, 0.0892]], "relaxed_in": "r²SCAN", "starting_structure": "a calculated one from the Open Quantum Materials Database"}, "values": {"filled_shells": {"Rb 4p": {"electrons_per_atom": 5.9, "centre_eV": -10.54, "lower_mark_eV": -10.9, "upper_mark_eV": -10.0}, "Ba 5p": {"electrons_per_atom": 5.9, "centre_eV": -11.63, "lower_mark_eV": -12.0, "upper_mark_eV": -9.2}, "Os 5d": {"electrons_per_atom": 5.4, "centre_eV": -4.61, "lower_mark_eV": -7.7, "upper_mark_eV": -0.4}, "O 2p": {"electrons_per_atom": 5.0, "centre_eV": -3.93, "lower_mark_eV": -7.2, "upper_mark_eV": -1.4}}, "shares_within_0.3_eV_of_the_valence_band_top_percent": {"O 2p": 52, "Os 5d": 44, "Ba 5d": 1, "the rest": 3}, "shares_within_0.3_eV_of_the_conduction_band_bottom_percent": {"Os 5d": 64, "O 2p": 32, "Ba 5d": 2, "the rest": 3}, "shares_of_the_highest_filled_state_percent": {"O 2p": 57, "Os 5d": 41, "the rest": 2}, "shares_of_the_lowest_empty_state_percent": {"Os 5d": 66, "O 2p": 29, "Ba 5d": 2, "the rest": 3}}, "ground_state": {"method": "r²SCAN", "program": "our DFT code", "energy_above_hull_meV_per_atom": 25, "magnetic_order": "antiferromagnetic"}, "notes_on_the_results": {"notes": ["The highest energy at which Rb 4p holds most of the states is −10.21 eV, and the next band begins 1.50 eV above that. The highest energy at which Ba 5p holds most of the states is −11.31 eV, and the next band begins 0.20 eV above that.", "The remaining notes are on the crystal's structure and ground state.", "Without a U, the gap in r²SCAN of a compound with moments on an open d shell can be several times too narrow."]}, "run_times": {"this_property": ["Our DFT code, r²SCAN single point with density of states, 2 runs (24 atoms, 6×6×6 k-mesh, 10×10×10 k-mesh for the density of states, spin-polarised): 76 s to 4.0 min each on 16 vCPUs.", "Of these, the runs added for the analysis of the shells (methods run: r²SCAN) used 20 vCPU-minutes.", "Of these, the runs added for the analysis of the band edges (methods run: r²SCAN) used 64 vCPU-minutes.", "A calculation may also rest on runs that weren't added for it."]}}